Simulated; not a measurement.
{"formula": "Rb2NaYF6", "space_group": "Fm-3m", "property": "elastic stiffness", "method": {"name": "r²SCAN, from the stresses under strains of about 1% with the atoms relaxed, at 0 K", "program": "dft", "known_error": "In our tests of r²SCAN on semiconductors and insulators without moments, the bulk modulus was typically 6% from the measured one (167 crystals), and the shear modulus 4%, mostly too high (57)."}, "notes": ["The constants are the independent ones, in Voigt's notation.", "The first three moduli are a polycrystal's, as Hill's means of Reuss's and Voigt's bounds, and they give the sound speeds and the Debye temperature. The hydrostatic bulk modulus is a single crystal's, in the limit of zero pressure. The minimum conductivity is Cahill's estimate of what vibrations alone would carry in the same solid fully disordered, at high temperature, and isn't the crystal's.", "An elastically stable crystal can still have unstable vibrations.", "The remaining notes are on the crystal's structure and ground state.", "The gap of a halide in r²SCAN is typically 25 to 35% too narrow, by our tests."], "structure": {"cell": {"a": 8.829}, "sites": [["Rb", "8c", 0.25, 0.25, 0.25], ["Na", "4a", 0, 0, 0], ["Y", "4b", 0.5, 0.5, 0.5], ["F", "24e", 0.2554, 0, 0]], "relaxed_in": "r²SCAN", "starting_structure": "a measured one from the Crystallography Open Database"}, "values": {"bulk_modulus_GPa": 40.9, "shear_modulus_GPa": 22.8, "young_modulus_GPa": 57.7, "poisson_ratio": 0.26, "elastically_stable": true, "elastic_constants_GPa": {"C11": 81.9, "C12": 20.5, "C44": 18.7}, "density_g_per_cm3": 3.83, "hydrostatic_bulk_modulus_GPa": 40.9, "bulk_modulus_bounds_GPa": [40.9, 40.9], "shear_modulus_bounds_GPa": [22.1, 23.5], "universal_anisotropy_index": 0.31, "bulk_over_shear_modulus": 1.79, "young_moduli_along_x_y_z_GPa": [73.7, 73.7, 73.7], "linear_compressibilities_along_x_y_z_per_TPa": [8.14, 8.14, 8.14], "longitudinal_sound_speed_km_per_s": 4.32, "transverse_sound_speed_km_per_s": 2.44, "mean_sound_speed_km_per_s": 2.72, "debye_temperature_K": 313, "minimum_lattice_thermal_conductivity_W_per_m_K": 0.77}, "ground_state": {"method": "r²SCAN", "program": "dft", "energy_above_hull_meV_per_atom": 3, "magnetic_order": "none"}, "run_times": {"this_property": ["r²SCAN relaxation in a fixed cell for the elastic constants, 2 runs (10 atoms, 5×5×5 k-mesh, 3 steps): 21 to 25 s each on 4 vCPUs (Intel Xeon)."]}}